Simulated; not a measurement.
{"formula": "Fe2O3", "space_group": "R-3c", "property": "the elastic constants, and the bulk, shear and Young's moduli", "method": {"name": "small strains, starting from the crystal as relaxed in MS2", "program": "VASP 6.6.1", "run_in": "MS2", "as_run": ["VASP strained the relaxed crystal, in MS2."], "in_general": "The cell is strained slightly along each independent direction, its atoms are relaxed, and the elastic constants are read from the stresses, in the ground state's own method and magnetic order. The moduli are Hill's means for a dense polycrystal at 0 K. They say how a perfect crystal gives at first, and nothing of when it yields or breaks. Our DFT code, VASP or ABINIT gives the forces and stresses, and our own scripts fit the constants to them. Outside our DFT code they also relax the atoms, and they correct VASP's stress for its cutoff."}, "notes": ["VASP strained the relaxed crystal, in MS2."], "values": {"bulk_modulus_in_GPa": 252, "shear_modulus_in_GPa": 131, "Young's_modulus_in_GPa": 336}, "structure": {"cell": {"a": 4.831, "c": 13.056}, "sites": [["Fe", "12c", 0, 0, 0.1515], ["O", "18e", 0.3056, 0, 0.25]], "relaxed_in": "MS2", "starting_structure": "a measured one from the Crystallography Open Database"}, "notes_on_the_results": {"notes": ["Elastic constants in GPa (atoms relaxed under strains of about 1%, x along a and y in the plane of a and b): C₁₁ = 408, C₁₂ = 175, C₁₃ = 178, C₃₃ = 396, C₄₄ = 163, C₁₄ = −16.7.", "A polycrystal, by Hill's mean: bulk modulus 252 GPa, shear modulus 131 GPa, Young's modulus 336 GPa, Poisson's ratio 0.28."]}, "run_times": {"this_calculation": ["The learned potential PET-OMat, finite-difference Hessian to precondition DFT's relaxation, 5 runs (10 atoms): 11 to 12 s each on 4 vCPUs (AMD EPYC), summing to 59 s.", "VASP, MS2 relaxation in a fixed cell for the elastic constants, 5 runs (10 atoms, 12×12×12 k-mesh, spin-polarised): from 24 min (5 steps) to 55 min (4 steps) on 32 vCPUs (Intel Xeon), summing to 3.9 h.", "Together these used 125 vCPU-hours."]}}